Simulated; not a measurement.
{"formula": "(NH4)2HPO4", "space_group": "P2_1/c", "property": "effective masses", "method": {"name": "r²SCAN+rVV10 without spin–orbit coupling or phonons, as the bare bands' conductivity masses, averaged over each edge's carriers at 300 K", "program": "The DFT code and BoltzTraP2 26.3.1"}, "notes": ["A carrier's mass is the harmonic mean over directions.", "The distance to the next band is the least at one k-point, among the states within 0.1 eV of the edge.", "A density-of-states mass gives the effective density of states at 300 K, and can lie under the conductivity mass where a band isn't parabolic.", "The remaining notes are on the crystal's structure and ground state.", "In a crystal of molecules, the gap in r²SCAN+rVV10 was typically 35 to 45% narrower than by G₀W₀ in our tests."], "caution": "Some of these results are doubtful; see the notes after them.", "values": {"electron_mass_mₑ": 0.52, "electron_masses_by_direction_mₑ": {"normal to the bc plane": 0.51, "along c": 0.52, "along b": 0.52}, "electron_density_of_states_mass_mₑ": 0.51, "effective_density_of_conduction_states_at_300_K_per_cm3": 9.1e+18, "conduction_bottom_at": "Γ", "distance_to_the_next_conduction_band_eV": 1.47, "hole_mass_mₑ": 25, "hole_masses_by_direction_mₑ": {"along b": 21, "at 8° from [10−1]": 22, "at 10° from [101]": 36}, "hole_density_of_states_mass_mₑ": 19, "effective_density_of_valence_states_at_300_K_per_cm3": 2.1e+21, "valence_top_at": "Γ", "distance_to_the_next_valence_band_eV": 0.0}, "structure": {"cell": {"a": 10.642, "b": 6.634, "c": 7.791, "beta": 110.05}, "sites": [["N", "4e", 0.0477, 0.1056, 0.2134], ["N", "4e", 0.3768, 0.109, 0.1518], ["H", "4e", 0.0021, 0.1045, 0.3108], ["H", "4e", 0.0246, 0.6553, 0.4066], ["H", "4e", 0.085, -0.0342, 0.1972], ["H", "4e", 0.1236, 0.2133, 0.2483], ["H", "4e", 0.3259, 0.6308, 0.95], ["H", "4e", 0.3216, 0.0999, 0.0128], ["H", "4e", 0.3326, 0.2148, 0.2099], ["H", "4e", 0.3786, -0.0302, 0.2125], ["H", "4e", 0.4735, 0.1549, 0.1665], ["P", "4e", 0.2526, 0.6019, 0.1844], ["O", "4e", 0.1245, 0.7252, 0.1048], ["O", "4e", 0.2324, 0.0904, 0.7795], ["O", "4e", 0.3011, 0.5233, 0.0245], ["O", "4e", 0.3658, 0.7313, 0.3137]], "relaxed_in": "r²SCAN+rVV10", "starting_structure": "a measured one from the Crystallography Open Database"}, "ground_state": {"method": "r²SCAN+rVV10", "program": "dft", "energy_above_hull_meV_per_atom": 0, "magnetic_order": "none"}, "notes_on_the_results": {"notes": ["The remaining notes are on the crystal's structure and ground state.", "Its volume ends 5% smaller than in the measured structure from which it began. The calculation leaves out thermal and zero-point expansion."], "on_the_method": {"known_error": "We have no test on crystals of molecules or on bands as narrow as its holes', whose masses depend strongly on the functional, and whose real carriers often hop as small polarons."}}, "run_times": {"this_property": ["r²SCAN+rVV10 single point with band energies, 6 runs (64 atoms, 24 k-points): from 6 s (bands at 1 k-point) to 44 s (bands at 320 k-points) on 16 vCPUs (AMD EPYC), summing to 2.8 min.", "BoltzTraP2, band interpolation and Boltzmann transport (64 atoms, 10 bands, 327 irreducible k-points): 5 s on 4 vCPUs (AMD EPYC).", "Together these used 44 vCPU-minutes."]}}